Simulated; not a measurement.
{"formula": "CoAuSe2", "space_group": "P6_3/mmc", "property": "plasma frequency and Fermi velocity", "method": {"name": "r²SCAN", "program": "The DFT code and BoltzTraP2 26.3.1", "known_error": "In our tests on 28 metals, its plasma frequencies missed the measured ones by 13% in the median and were mostly too high, most of all in the magnets Fe and FeSn, at 1.7 and 2.6 times the measured."}, "notes": ["BoltzTraP2 interpolated the bands from 665 irreducible k-points. The sums over the Fermi surface are at 300 K, without spin–orbit coupling. The plasma frequency is Drude's, unscreened. All electrons are taken to have one mean free path λ, which isn't calculated. Correlations that make electrons heavier are left out."], "caution": "Some of these results are doubtful; see the notes after them.", "structure": {"cell": {"a": 3.537, "c": 14.554}, "sites": [["Co", "2a", 0, 0, 0], ["Au", "2c", "1/3", "2/3", 0.25], ["Se", "4f", "1/3", "2/3", 0.0829]], "relaxed_in": "r²SCAN", "starting_structure": "a calculated one from the Alexandria database"}, "values": {"plasma_frequency_eV": 0.44, "rms_fermi_velocity_1e5_m_per_s": 1.72, "resistivity_times_mean_free_path_1e-16_ohm_m2": 470, "lowest_plasma_frequency_eV": 0.39, "highest_plasma_frequency_eV": 0.52, "resistivity_times_mean_free_path_along_best_axis_1e-16_ohm_m2": 345, "resistivity_times_mean_free_path_along_worst_axis_1e-16_ohm_m2": 574}, "ground_state": {"method": "r²SCAN", "program": "dft", "energy_above_hull_meV_per_atom": 0, "magnetic_order": "none"}, "notes_on_the_results": {"notes": ["The plasma frequency is 0.39 eV in the ab plane and 0.52 along c, with a root mean square of 0.44. On their own k-mesh, these sums have 0.049 states per eV and atom at the Fermi level.", "The resistivity times λ is 574 × 10⁻¹⁶ Ω m² in the ab plane and 345 along c, with a harmonic mean of 470.", "In this method it has few carriers, whose number rests on a slight overlap of the bands, so these figures are only rough.", "The remaining notes are on the crystal's structure and ground state.", "The ground state's bands, in r²SCAN, touch or overlap only slightly, and that functional can close a real gap.", "Spin–orbit coupling takes the ground state's density of states at the Fermi level from 0.06 to 0.10 per eV per atom."]}, "run_times": {"this_property": ["r²SCAN single point with band energies, 2 runs (8 atoms, 363 k-points): 19 s (bands at 63 k-points) and 20 s (bands at 120 k-points) on 4 vCPUs (Intel Xeon).", "r²SCAN single point with band energies, 5 runs (8 atoms, 363 k-points): from 14 s (bands at 280 k-points) to 23 s (bands at 320 k-points) on 16 vCPUs (Intel Xeon), summing to 94 s.", "BoltzTraP2, band interpolation and Boltzmann transport, 4 runs (8 atoms, 5 bands): from 2 s (63 irreducible k-points) to 6 s (280 irreducible k-points) on 4 vCPUs, summing to 16 s.", "Together these used 29 vCPU-minutes."]}}